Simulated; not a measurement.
{"layers_of": "C", "formula": "C", "series": "Only the coverage changes.", "face": "Ru(10-15)", "about": "Part of a network of reactions for the thermal atomic layer deposition of Ru on itself. The slab was cut from the crystal at rev-vdW-DF2's lattice (a = 2.711, c = 4.276 Å), and is 7.2 Å thick, with its lowest 50% of atoms held. It has narrow (0001) terraces, between steps of both close-packed sorts. In rev-vdW-DF2's tests of this slab with Cl, CO and an adatom, a finer k-mesh than the energies' moved an energy of adsorption by up to 0.01 eV (0.6%), a wider cell (where the site was the same) by 0.01 eV (0.6%), and more held layers by 0.13 eV (7.0%), where the percentages are of those energies' mean size.", "method": "Plane-wave PAW DFT in our DFT code. rev-vdW-DF2 made the structures and vibrations, from starts that learned potentials proposed, and r²SCAN+rVV10, optB88-vdW and RPBE are single points on those structures. optB88-vdW is close kin to rev-vdW-DF2, so their agreement shows little. RPBE has no dispersion, so it binds large fragments too weakly, to the slab and to each other. A star marks what is adsorbed. Energies are electronic, with no zero-point energy unless they say so. PET-MAD ran with D3 dispersion. The slab is Ru80, with its lowest 40 atoms held, in a cell of 1.35 nm² by 22.5 Å, with a dipole correction. Its k-mesh is 2×2 shifted for structures and 3×3 for energies, which are extrapolated from a Gaussian smearing of 0.2 eV. Each energy had a search for lower electronic states. rev-vdW-DF2's also tested for a magnet, and the other methods have spin only where it found one. Each layer is the lowest that was found with every copy whole and touching the slab, and with no atom of the slab over about 1.8 Å from its site. It has to repeat with the cell, so an order that doesn't fit is missed. Copies may not come within bonding distance, of about 1.25 single bonds, except by metal, Si or B atoms, or as bare P. Nothing here tests a layer against breaking up, or against a compound of the film.", "known_errors": ["Against 9 binding energies of H, O and small molecules on Ru, Rh and Ir, derived from measurements, the mean absolute error was 0.33 eV (29% of the mean size) in rev-vdW-DF2, 0.49 (43%) in r²SCAN+rVV10, 0.33 (29%) in optB88-vdW and 0.29 (25%) in RPBE. In rev-vdW-DF2, all of them were too strong. RPBE's error is mostly that of NH₃ and two alkanes, which it binds too weakly or not at all. In rev-vdW-DF2, 7 differences between them of over 0.2 eV (0.61 on average) were 25% off, and 100% had the right sign. So rev-vdW-DF2 missed our pass mark (0.2 eV and 25%, with differences under 50% off and 85% right in sign). Trends between faces are barely tested. No measured case had a halogen, a precursor or a large ligand, or was on Mo or a compound.", "Against the 7 densest layers seen in vacuum on Ru and Rh, the mean absolute error was 0.10 of a layer (17% of the mean size) in rev-vdW-DF2, 0.14 (23%) in r²SCAN+rVV10, 0.10 (17%) in optB88-vdW and 0.08 (14%) in RPBE. Ours end where one more molecule binds by under 30 kT, partly at assumed temperatures, and Cl's and Br's were 56% and 31% too dense in rev-vdW-DF2, though slow sticking may limit the measured ones. Against 2 measured falls of binding with coverage on Ru, the mean absolute error was 0.18 eV (41% of the mean size) in rev-vdW-DF2, 0.15 (34%) in r²SCAN+rVV10, 0.18 (40%) in optB88-vdW and 0.07 (16%) in RPBE. So rev-vdW-DF2 met our pass mark (20% in the layers, and 0.2 eV and 50% in the falls). No measured case was of a large ligand, or on Mo or a compound.", "For 42 random fragments and faces, a search twice as long from another seed differed by 0.010 eV a copy on average over 216 counts (4% of their mean change with coverage), and 0.24 at worst, where no atom of the slab had moved by over 0.8 Å. Where one had, it was 0.037 eV a copy on average over 69 counts (11% of their mean change with coverage), and 0.23 at worst.", "In 54 random cases with no spin in the narrower cells, VASP's r²SCAN+rVV10 gave the changes in a copy's mean energy with coverage within 0.011 eV of this program's on average (2.4% of their mean size), and 0.05 eV at worst."], "search": "At each count the learned potential PET-MAD began 48 to 128 relaxations, of ordered and random arrangements and of changes to the lowest. Another learned potential also ranked the lowest, with short anneals. DFT relaxed up to 4 of each count, and a lower one may exist.", "reaction": "CH4(g) → C* + 2 H2(g)", "how_to_read": "A further copy's energy is the mean for those added since the row before. Structures have z from the clean slab's highest atom. Only the last listed copy vibrates, with everything else still, and it needn't be a typical one.", "clean_face_in_rev-vdW-DF2": {"sides_Å": [[12.57, 0.0], [-1.17, 10.78]], "repeats_of_its_smallest_cell": 4, "work_function_eV": 4.87, "highest_atoms_Å": "Ru 11.09 9.38 -2.29; Ru 11.38 6.69 -2.30; Ru 11.67 3.99 -2.30; Ru 11.97 1.30 -2.30; Ru 3.05 8.51 -1.58; Ru 3.34 5.82 -1.58; Ru 3.63 3.12 -1.58; Ru 3.93 0.43 -1.58; Ru 9.04 7.80 -1.49; Ru 9.34 5.10 -1.49; Ru 9.63 2.41 -1.49; Ru 8.75 10.49 -1.49; Ru 0.99 6.92 -0.91; Ru 1.29 4.23 -0.91; Ru 1.58 1.53 -0.91; Ru 0.70 9.62 -0.91; Ru 6.67 8.90 -0.76; Ru 6.97 6.21 -0.76; Ru 7.26 3.52 -0.76; Ru 7.55 0.82 -0.76; Ru 11.30 8.04 -0.15; Ru 11.60 5.35 -0.15; Ru 11.89 2.65 -0.15; Ru 11.01 10.74 -0.15; Ru 4.74 7.33 0.00; Ru 5.03 4.64 0.00; Ru 5.32 1.94 0.00; Ru 4.44 10.03 0.00"}, "layers": [{"copies": 1, "per_nm²": 0.7, "each_further_copy_eV": {"rev-vdW-DF2": 1.03, "r²SCAN+rVV10": 1.09, "optB88-vdW": 1.15, "RPBE": 1.41, "range": "0.38 eV, 32% of their mean size (0.12 eV without RPBE)", "signs": "agree"}, "in_rev-vdW-DF2": {"copies_by_their_bonds": {"C to 5 Ru": 1}, "bonds_to_the_slab_Å": {"C–Ru": "1.99 to 2.48"}, "mean_bader_charge_e": -0.73, "work_function_eV": 4.93, "largest_move_of_a_slab_atom_Å": 0.09, "the_last_copy's_wavenumbers_cm-1": "336 468 510", "structure_Å": "C 10.37 3.85 -0.22"}}, {"copies": 4, "per_nm²": 3.0, "each_further_copy_eV": {"rev-vdW-DF2": 1.17, "r²SCAN+rVV10": 1.24, "optB88-vdW": 1.24, "RPBE": 1.5, "range": "0.33 eV, 26% of their mean size (0.07 eV without RPBE)", "signs": "agree"}, "mean_of_all_copies_eV": {"rev-vdW-DF2": 1.14, "r²SCAN+rVV10": 1.2, "optB88-vdW": 1.21, "RPBE": 1.48}, "in_rev-vdW-DF2": {"copies_by_their_bonds": {"C to 3 Ru": 2, "C to 4 Ru": 2}, "bonds_to_the_slab_Å": {"C–Ru": "1.93 to 2.09"}, "to_the_nearest_other_copy_Å": "3.93", "mean_bader_charge_e": -0.71, "work_function_eV": 5.21, "largest_move_of_a_slab_atom_Å": 0.13, "the_last_copy_is_bonded": "C to 4 Ru", "the_last_copy's_wavenumbers_cm-1": "391 458 495", "structure_Å": "C 0.22 4.11 0.69; C 9.79 6.52 -0.12; C -0.36 9.50 0.69; C 10.37 1.13 -0.12"}}, {"copies": 8, "per_nm²": 5.9, "each_further_copy_eV": {"rev-vdW-DF2": 1.47, "r²SCAN+rVV10": 1.59, "optB88-vdW": 1.51, "RPBE": 1.79, "range": "0.32 eV, 20% of their mean size (0.12 eV without RPBE)", "signs": "agree"}, "mean_of_all_copies_eV": {"rev-vdW-DF2": 1.3, "r²SCAN+rVV10": 1.4, "optB88-vdW": 1.36, "RPBE": 1.63}, "in_rev-vdW-DF2": {"copies_by_their_bonds": {"C to 3 Ru": 4, "C to 5 Ru": 2, "C to 4 Ru": 2}, "bonds_to_the_slab_Å": {"C–Ru": "1.91 to 2.27"}, "to_the_nearest_other_copy_Å": "3.44 to 4.07", "mean_bader_charge_e": -0.67, "work_function_eV": 5.63, "largest_move_of_a_slab_atom_Å": 0.41, "the_last_copy_is_bonded": "C to 5 Ru", "the_last_copy's_wavenumbers_cm-1": "326 451 511", "structure_Å": "C 5.93 6.12 1.01; C 9.99 1.09 -0.12; C 2.82 7.14 -0.04; C 6.51 0.73 1.01; C 3.40 1.75 -0.04; C -0.52 9.49 0.65; C 0.06 4.10 0.65; C 9.41 6.48 -0.11"}}, {"copies": 12, "per_nm²": 8.9, "mean_of_all_copies_eV": {"rev-vdW-DF2": 1.32, "r²SCAN+rVV10": 1.44, "optB88-vdW": 1.39, "RPBE": 1.68}, "in_rev-vdW-DF2": {"copies_by_their_bonds": {"C to 4 Ru": 8, "C to 3 Ru": 2, "C to 6 Ru": 2}, "bonds_to_the_slab_Å": {"C–Ru": "1.89 to 2.40"}, "to_the_nearest_other_copy_Å": "2.84 to 3.10", "copies_under_a_slab_atom": 2, "mean_bader_charge_e": -0.67, "work_function_eV": 5.45, "largest_move_of_a_slab_atom_Å": 1.55, "the_last_copy_is_bonded": "C to 3 Ru", "the_last_copy's_wavenumbers_cm-1": "373 495 597", "structure_Å": "C 6.20 3.23 1.09; C 2.80 7.33 -0.01; C 3.18 4.45 -0.07; C 9.19 3.86 0.02; C 8.61 8.97 -0.03; C 3.40 1.36 0.02; C 9.47 1.03 -0.04; C -0.34 5.43 -0.76; C -0.39 8.18 0.34; C 0.19 2.76 0.32; C 0.18 0.02 -0.72; C 6.00 6.27 1.02"}}, {"copies": 16, "per_nm²": 11.8, "mean_of_all_copies_eV": {"rev-vdW-DF2": 1.52, "r²SCAN+rVV10": 1.65, "optB88-vdW": 1.58, "RPBE": 1.87}, "in_rev-vdW-DF2": {"copies_by_their_bonds": {"C to 4 Ru": 10, "C to 6 Ru": 3, "C to 3 Ru": 3}, "bonds_to_the_slab_Å": {"C–Ru": "1.88 to 2.49"}, "to_the_nearest_other_copy_Å": "2.51 to 2.92", "copies_under_a_slab_atom": 1, "mean_bader_charge_e": -0.64, "work_function_eV": 5.55, "largest_move_of_a_slab_atom_Å": 1.61, "the_last_copy_is_bonded": "C to 4 Ru", "the_last_copy's_wavenumbers_cm-1": "371 543 601", "structure_Å": "C 2.81 7.14 -0.06; C 8.90 6.41 0.01; C -0.11 2.68 -0.62; C 3.11 4.40 -0.06; C 9.21 3.74 0.01; C 2.58 9.75 0.04; C 8.58 9.11 0.01; C 0.40 10.96 -1.40; C 3.44 1.81 0.04; C 9.41 1.02 0.00; C 5.94 6.10 1.10; C 5.69 8.96 1.12; C 6.32 3.25 1.12; C 12.88 0.04 0.77; C 11.87 8.13 -0.63; C -0.11 5.44 0.33"}}, {"copies": 17, "per_nm²": 12.6, "mean_of_all_copies_eV": {"rev-vdW-DF2": 1.49, "r²SCAN+rVV10": 1.62, "optB88-vdW": 1.54, "RPBE": 1.84}, "in_rev-vdW-DF2": {"copies_by_their_bonds": {"C to 4 Ru": 7, "C to 3 Ru": 4, "C to 5 Ru": 3, "C to 6 Ru": 2, "C to 2 Ru": 1}, "bonds_to_the_slab_Å": {"C–Ru": "1.85 to 2.21"}, "to_the_nearest_other_copy_Å": "2.39 to 3.37", "copies_under_a_slab_atom": 4, "mean_bader_charge_e": -0.65, "work_function_eV": 5.67, "largest_move_of_a_slab_atom_Å": 1.64, "the_last_copy_is_bonded": "C to 6 Ru", "the_last_copy's_wavenumbers_cm-1": "340 509 597", "structure_Å": "C 2.46 -1.08 -1.64; C 8.84 6.41 0.03; C 8.71 9.11 0.01; C 0.54 0.07 0.61; C 2.66 8.90 1.09; C 9.13 3.75 -0.03; C 9.51 0.98 -0.02; C 3.34 1.90 -0.13; C 2.57 5.58 0.15; C -0.09 2.64 -0.74; C 4.84 8.28 -0.59; C 5.48 6.44 0.81; C 6.05 3.59 0.96; C 6.45 0.52 0.98; C 11.19 2.60 1.72; C 12.20 8.02 0.39; C -0.45 5.40 -0.72"}}, {"copies": 18, "per_nm²": 13.3, "mean_of_all_copies_eV": {"rev-vdW-DF2": 1.59, "r²SCAN+rVV10": 1.72, "optB88-vdW": 1.65, "RPBE": 1.95}, "in_rev-vdW-DF2": {"copies_by_their_bonds": {"C to 4 Ru": 12, "C to 3 Ru": 4, "C to 6 Ru": 1, "C to 2 Ru": 1}, "bonds_to_the_slab_Å": {"C–Ru": "1.85 to 2.16"}, "to_the_nearest_other_copy_Å": "2.63 to 2.84", "copies_under_a_slab_atom": 2, "mean_bader_charge_e": -0.6, "work_function_eV": 5.69, "largest_move_of_a_slab_atom_Å": 1.61, "the_last_copy_is_bonded": "C to 4 Ru", "the_last_copy's_wavenumbers_cm-1": "342 557 633", "structure_Å": "C 1.52 -1.19 -1.86; C 8.95 6.42 0.01; C 8.65 9.11 0.00; C 0.46 0.12 0.50; C 2.80 7.10 -0.05; C 2.70 9.82 0.02; C 9.19 3.77 -0.06; C 9.48 0.99 -0.04; C 3.35 1.75 -0.10; C 3.04 4.37 -0.06; C -0.14 2.71 -0.82; C 5.79 8.73 1.16; C 6.03 6.07 1.07; C 6.31 3.44 1.05; C 6.62 0.80 1.16; C 11.15 2.59 1.71; C 12.13 8.11 0.34; C -0.09 5.39 0.33"}}, {"copies": 19, "per_nm²": 14.0, "mean_of_all_copies_eV": {"rev-vdW-DF2": 1.98, "r²SCAN+rVV10": 2.12, "optB88-vdW": 2.01, "RPBE": 2.3}, "in_rev-vdW-DF2": {"copies_by_their_bonds": {"C to 3 Ru": 7, "C to 4 Ru": 4, "C to 2 Ru": 4, "C to 5 Ru": 4}, "bonds_to_the_slab_Å": {"C–Ru": "1.79 to 2.30"}, "to_the_nearest_other_copy_Å": "2.52 to 2.97", "copies_under_a_slab_atom": 5, "mean_bader_charge_e": -0.54, "work_function_eV": 6.06, "largest_move_of_a_slab_atom_Å": 1.62, "the_last_copy_is_bonded": "C to 2 Ru", "the_last_copy's_wavenumbers_cm-1": "252 484 665", "structure_Å": "C 3.32 1.70 -0.12; C 2.95 4.42 -0.21; C 7.83 7.65 0.19; C 10.86 4.12 2.25; C 10.92 3.89 -0.56; C 2.85 7.18 -0.12; C 2.66 9.83 -0.11; C 5.65 8.81 1.17; C 10.26 6.51 -0.37; C 11.32 1.22 -0.55; C 0.42 2.68 0.65; C 11.14 0.78 2.19; C 12.42 9.57 0.96; C 0.46 5.84 0.71; C 10.00 9.34 -0.43; C 6.93 4.72 0.65; C 5.36 0.82 1.69; C 8.62 2.08 0.33; C 4.52 5.81 1.68"}}], "denser_layers": "The search stopped once further copies bound over 3.5 eV more weakly than a lone one on PET-MAD. ", "unevenness": "In rev-vdW-DF2 these counts lie above patches of a thinner and a denser layer: 8 (0.21 eV a cell), 16 (0.84 eV a cell). Either the copies gather into islands, or the denser layer rebuilds the face, or the cell or the search missed a lower arrangement.", "whether_the_methods_agree_on_further_copies": {"margin_eV": 0.05, "on_each_member's_sign": {"agree": 3, "disagree": 0}, "on_each_pair's_order": {"agree": 3, "disagree": 0}}, "doubts": ["Some of these results are doubtful; see the notes after them."], "notes_on_the_results": {"doubts": ["With 12, 16, 17, 18, 19 in the cell, atoms of the slab move by up to 1.6 Å, which the listed structures don't show. So those energies include a lifting of atoms or a rebuilding of the face, which wasn't searched for itself. They can lie several eV a cell above the lowest, so no further copy's energy is listed between such a row and the next."]}, "run_times": ["a search for a fragment's layers with the learned potential PET-MAD (100 atoms): 2,263 s on 16 vCPUs (AMD EPYC).", "anneals by molecular dynamics, and relaxations with a learned potential, and not DFT, 8 runs (81 to 99 atoms): 125 to 174 s each on one shared H100.", "relaxations with a learned potential, and not DFT, 8 runs (81 to 99 atoms): 1 to 2 s each on one shared H100.", "rev-vdW-DF2 relaxation of a slab in our DFT code, 29 runs (80 to 99 atoms): 45 to 226 s each on 16 vCPUs (AMD EPYC).", "rev-vdW-DF2 single point on a slab in our DFT code, with a search for lower electronic states, 10 runs (80 to 99 atoms): 29 to 1,022 s each on 16 vCPUs (AMD EPYC, Intel Xeon).", "r²SCAN+rVV10 single point on a slab in our DFT code, with a search for lower electronic states, 9 runs (80 to 99 atoms): 156 to 402 s each on 16 vCPUs (AMD EPYC).", "optB88-vdW single point on a slab in our DFT code, with a search for lower electronic states, 9 runs (80 to 99 atoms): 54 to 127 s each on 16 vCPUs (AMD EPYC).", "RPBE single point on a slab in our DFT code, with a search for lower electronic states, 9 runs (80 to 99 atoms): 37 to 117 s each on 16 vCPUs (AMD EPYC).", "rev-vdW-DF2 force constants of an adsorbate by finite differences in our DFT code, 8 runs (81 to 99 atoms): 141 to 211 s each on 16 vCPUs (AMD EPYC)."]}